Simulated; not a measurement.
{"formula": "Sc5CoCu4", "space_group": "P4/mmm", "property": "altermagnetism and spin splitting", "method": {"name": "r²SCAN", "program": "dft", "known_error": "Its classing of a given order agreed with a second analysis for all 137 antiferromagnets in our tests, so it is as sure as the calculated order and structure."}, "notes": ["The remaining notes are on the crystal's structure and ground state.", "r²SCAN puts the magnetic metals Cr, Fe and Co too low in energy beside many of their compounds, so one that has been made can seem unstable, most of all where that element is among its competing phases.", "r²SCAN can give a metal moments that are too large, or that the real one lacks, and can choose the wrong order."], "values": {"is_altermagnet": false, "largest_spin_moment_within_a_sphere_μB": 1.33}, "structure": {"cell": {"a": 3.212, "c": 16.18}, "sites": [["Sc", "1a", 0, 0, 0], ["Sc", "2g", 0, 0, 0.2015], ["Sc", "2g", 0, 0, 0.4056], ["Co", "1d", 0.5, 0.5, 0.5], ["Cu", "2h", 0.5, 0.5, 0.1002], ["Cu", "2h", 0.5, 0.5, 0.3035]], "relaxed_in": "r²SCAN", "starting_structure": "a calculated one from the Alexandria database"}, "ground_state": {"method": "r²SCAN", "program": "dft", "energy_above_hull_meV_per_atom": 1, "magnetic_order": "antiferromagnetic"}, "notes_on_the_results": {"notes": ["In the calculated order, spins are parallel out to 16.06 Å, and opposed in all of the Co–Co pairs at 16.18 Å and in none at 16.38 Å. The real crystal's pattern can be another.", "It isn't an altermagnet, since a translation takes one spin's atoms to the other's, which makes the two spins' bands the same at every k-point. None of the orders that were searched is one."]}}